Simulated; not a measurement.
{"formula": "LaCuBr4", "space_group": "C2/c", "property": "refractive index and optical absorption", "method": {"name": "r²SCAN+rVV10 by independent particles, moved to HSE06's gap, without excitons, local fields, phonons or spin–orbit coupling", "program": "dft", "known_error": "In our tests on 54 crystals with direct gaps over 1.2 eV, it missed the refractive index measured below the gap by 3% on average, while Abbe numbers were about a quarter too high, and absorption near the edge was often only half the measured."}, "notes": ["r²SCAN+rVV10 misplaces the f levels of La, so the transitions from or to them are unreliable.", "The onsets share the error of HSE06's gap. In our tests on 80 compounds of Cu or Ag, HSE06 missed the measured gap by 0.35 eV on average, and was usually too narrow.", "The remaining notes are on the crystal's structure and ground state.", "r²SCAN binds monovalent Cu in halides too weakly against divalent Cu and the metal, by 0.3 to 0.5 eV for each Cu atom in our tests against measurement. So it makes the real CuCl, CuBr and CuI unstable, and halides with less Cu too stable.", "r²SCAN+rVV10 puts Cu's and Ag's filled d levels too high, so such a compound's gap is typically 1 to 2 eV too narrow, and can close."], "caution": "Some of these results are doubtful; see the notes after them.", "values": {"refractive_index_at_long_wavelengths": 1.98, "electronic_permittivity": 3.93, "refractive_index_at_589_nm": 2.04, "refractive_index_at_589_nm_by_polarisation": {"nearly perpendicular to the bc plane": 1.99, "at 5° from c": 2.05, "along b": 2.08}, "birefringence_at_long_wavelengths": 0.08, "birefringence_at_589_nm": 0.091, "abbe_number": 25, "onset_of_direct_absorption_at_1_per_μm_eV": 4.09, "onset_above_band_gap_eV": 0.14, "onset_of_direct_absorption_at_10_per_μm_eV": 4.23, "direct_absorption_at_589_nm_per_μm": 0, "efficiency_of_an_ideal_solar_cell_0.5_μm_thick_by_direct_absorption_percent": 0.0}, "structure": {"cell": {"a": 8.178, "b": 12.959, "c": 7.753, "beta": 121.59}, "sites": [["La", "4e", 0, 0.1271, 0.25], ["Cu", "4e", 0, 0.8605, 0.25], ["Br", "8f", 0.0976, 0.2716, 0.5885], ["Br", "8f", 0.2321, 0.0392, 0.0365]], "relaxed_in": "r²SCAN+rVV10", "starting_structure": "a calculated one from the Alexandria database"}, "ground_state": {"method": "r²SCAN+rVV10", "program": "dft", "energy_above_hull_meV_per_atom": 46, "magnetic_order": "none"}, "notes_on_the_results": {"notes": ["Every transition is moved up by 1.55 eV, which makes the least direct gap 3.98 eV, as in HSE06. The band gap in HSE06 is 3.95 eV, and without phonons nothing is absorbed between the two.", "The transition across r²SCAN+rVV10's least direct gap, at Γ, is weak: its Kane energy 2|p|²/m is 0.06 eV, as a mean over polarisations. That is summed over the 2 transitions within about 0.03 eV of the lowest. The first transition at that point whose mean Kane energy is 1 eV or more lies 0.81 eV higher.", "Some polarisation reaches 1 per μm at 4.03 eV, and at 4.14 eV all of them do, a spread of 0.11 eV. The first polarisation lies at 25° from a and the last at 52° from a, 76° apart.", "Up to 11 eV, the mean ε₂, smoothed by 0.1 eV, has peaks of 2.3 at 5.4 eV and 7.2 at 8.2 eV.", "Spin–orbit coupling, which is left out, narrows the band gap by 0.08 eV, and may move the onsets by as much."]}, "run_times": {"this_property": ["HSE06 single point with band energies, 2 runs (12 atoms, 3×3×3 k-mesh): 23 s (bands at 1 k-point) and 30 s (bands at 7 k-points) on 16 vCPUs (Intel Xeon).", "r²SCAN+rVV10 single point with independent-particle optics (12 atoms, 45 k-points, 144 bands, k·p interpolation between the k-points): 96 s on 4 vCPUs (Intel Xeon).", "r²SCAN+rVV10 single point with independent-particle optics (12 atoms, 45 k-points, 1 k-point for the optics, 47 empty bands): 39 s on 4 vCPUs (Intel Xeon).", "Together these used 23 vCPU-minutes."]}}